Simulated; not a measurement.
{"formula": "CaAl12Si4O27", "space_group": "P-3", "property": "refractive index and optical absorption", "method": {"name": "r²SCAN by independent particles, moved to HSE06's gap, without excitons, local fields, phonons or spin–orbit coupling", "program": "dft", "known_error": "In our tests on 54 crystals with direct gaps over 1.2 eV, it missed the refractive index measured below the gap by 3% on average, while Abbe numbers were about a quarter too high, and absorption near the edge was often only half the measured."}, "notes": ["The onsets share the error of HSE06's gap. In our tests on 19 crystals other than halides to which it gave over 6 eV, HSE06 missed the measured gap, mostly an edge of absorption, by 0.65 eV on average, and was usually too narrow.", "The remaining notes are on the crystal's structure and ground state.", "The measured crystal that matches it was made under high pressure, and may be only metastable at normal pressure.", "The gap in r²SCAN is typically 20 to 30% too narrow, by our tests."], "structure": {"cell": {"a": 7.232, "c": 8.61}, "sites": [["Ca", "1a", 0, 0, 0], ["Al", "6g", 0.0501, 0.2568, 0.3535], ["Al", "6g", 0.0859, 0.4532, 0.8652], ["Si", "2d", "1/3", "2/3", 0.1413], ["Si", "2d", "1/3", "2/3", 0.5535], ["O", "1b", 0, 0, 0.5], ["O", "2d", "1/3", "2/3", 0.7507], ["O", "6g", 0.045, 0.2252, 0.7587], ["O", "6g", 0.1039, 0.4918, 0.2383], ["O", "6g", 0.1551, 0.6984, 0.0008], ["O", "6g", 0.1648, 0.744, 0.5079]], "relaxed_in": "r²SCAN", "starting_structure": "a measured one from the Crystallography Open Database"}, "values": {"refractive_index_at_long_wavelengths": 1.71, "electronic_permittivity": 2.92, "refractive_index_at_589_nm": 1.72, "birefringence_at_long_wavelengths": 0.002, "birefringence_at_589_nm": 0.002, "abbe_number": 90, "onset_of_direct_absorption_at_1_per_μm_eV": 7.73, "onset_above_band_gap_eV": 0.22, "onset_of_direct_absorption_at_10_per_μm_eV": 8.75, "direct_absorption_at_589_nm_per_μm": 0, "efficiency_of_an_ideal_solar_cell_0.5_μm_thick_by_direct_absorption_percent": 0.0}, "ground_state": {"method": "r²SCAN", "program": "dft", "energy_above_hull_meV_per_atom": 27, "magnetic_order": "none"}, "notes_on_the_results": {"notes": ["Every transition is moved up by 1.08 eV, which makes the least direct gap 7.63 eV, as in HSE06. The band gap in HSE06 is 7.51 eV, and without phonons nothing is absorbed between the two.", "The transition across r²SCAN's least direct gap, at Γ, is allowed: its Kane energy 2|p|²/m is 1.91 eV, as a mean over polarisations (2.9 across c and 0.00 along c). That is summed over the 5 transitions within about 0.03 eV of the lowest. Another strong transition lies only 0.11 eV higher, and isn't counted.", "The polarisations' onsets lie close together: their spread, from where one reaches 1 per μm to where all do, is 0.05 eV.", "Up to 15 eV, the mean ε₂, smoothed, has a peak of 2.0 at 9.3 eV."]}, "run_times": {"this_property": ["HSE06 single point with band energies (44 atoms, 18 k-points, bands at 3 k-points): 24 s on 16 vCPUs (AMD EPYC).", "r²SCAN single point with independent-particle optics, 2 runs (44 atoms, 4×4×4 k-mesh): 14 s (1 k-point for the optics, 84 empty bands) and 6.8 min (117 empty bands) on 16 vCPUs (AMD EPYC).", "Together these used 2.0 vCPU-hours."]}}